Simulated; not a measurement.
{"formula": "LiMn3Br8", "space_group": "R-3m", "property": "Bader charges", "method": {"name": "r²SCAN+U+rVV10 (U = 1.7 eV on Mn), with Bader's analysis of the density", "program": "our DFT code", "known_error": "In our tests on over 100 crystals, our DFT code's and VASP's mean charges of an element differed by 0.01 e in the median, and by about 0.3 e at most, in perchlorates, where our DFT code's match a calculation with all the electrons."}, "notes": ["A Bader charge is not an oxidation state: in a salt it's usually smaller, and in an alloy it also counts how the atoms share the space.", "Our own script averages the atoms' charges, and gives any maximum of the density on a bond between two like atoms of a non-metal or metalloid to those atoms.", "Electrons between the atoms, as in an electride, count as an atom's unless the density has a maximum there.", "The remaining notes are on the crystal's structure and ground state.", "r²SCAN+U+rVV10 can choose the wrong magnetic order, or give one to a crystal that really has none."], "caution": "The crystal's structure or ground state is in some doubt; see the notes after the results.", "structure": {"cell": {"a": 7.61, "c": 18.52}, "sites": [["Li", "3a", 0, 0, 0], ["Mn", "9e", 0.5, 0, 0], ["Br", "6c", 0, 0, 0.2482], ["Br", "18h", 0.1634, 0.8366, 0.5868]], "relaxed_in": "r²SCAN+U+rVV10 (U = 1.7 eV on Mn)", "starting_structure": "a calculated one from the Alexandria database"}, "values": {"mean_charges_e": {"Li": 0.9, "Mn": 1.38, "Br": -0.63}, "mean_basin_volumes_Å3": {"Li": 3.7, "Mn": 11.6, "Br": 33.9}}, "ground_state": {"method": "r²SCAN+U+rVV10", "program": "our DFT code", "energy_above_hull_meV_per_atom": 23, "magnetic_order": "ferromagnetic"}, "notes_on_the_results": {"notes": ["The remaining notes are on the crystal's structure and ground state.", "The ground state's Fermi level lies about 0.2 eV below a gap of about 3.1 eV, with 1 hole between them for every 12 atoms.", "The crystal comes out as a metal with its U, which suits insulators: a U favours moments, and an order of charges or orbitals that would open a gap can be missed."]}, "run_times": {"this_property": ["Our DFT code, r²SCAN+U+rVV10 single point with Bader charges (12 atoms, 400 k-points, spin-polarised): 22 s on 16 vCPUs (AMD EPYC)."]}}